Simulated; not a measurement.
{"material": "amorphous Ta₅₈Y₃₄Zr₈ oxide", "family": "amorphous high-κ oxides", "design": {"base": "Ta", "second": "Zr", "second_percent": 8, "third": "Y", "third_percent": 34, "fourth": null, "fourth_percent": 0, "nitrogen": 0}, "nominal_atomic_percent": {"O": 67.95, "Ta": 18.59, "Y": 10.9, "Zr": 2.56}, "method": "One cell of this glass, which learned potentials quenched from the melt and DFT then relaxed. One cell's values scatter about the glass's. Springs kept the hot anions from pairing. So fast a quench leaves more disorder than a real glass has, and the composition may really crystallise or unmix. VASP then calculated the cells in r²SCAN+rVV10 at one k-point, without spin. A cell counts as relaxed if no force is over 0.15 eV/Å. A learned potential proposes how the ions follow a strain or a field, and directions in which it slides are pinned. That can leave one cell's modulus a fifth too high. The moduli are Voigt's averages, an upper bound. Neighbours are counted within 1.32 times the cation's usual distance to its three nearest anions, and their means are over the cations. The mean bond length averages each kind of bond's median. The formation energy is from the elements' crystals and molecules, whose runs had their own cutoff and k-meshes, with no correction. The electrons' responses are plain r²SCAN's. The spectrum is of independent electrons on a finer mesh, with the empty bands raised by HSE06's shift. Tauc's line is fitted where α is 30,000 to 200,000 per cm, and no gap is given where it ends well below the cells' lowest transitions. The index is at 633 nm, from ε∞ in a finite field, with that spectrum's dispersion.", "check_against_measurements": {"summary": "Against measurements on dense films and bulk glasses of oxides and oxynitrides, this method's mean error, and its root-mean-square error in a change, were: density 1% low and 5% (45 cases); Young's modulus 18% low and 21% (29 cases); index 1% high and 3% (34 cases); dielectric constant κ 3% low and 37% (76 cases); Tauc gap 13% low and 23% (31 cases, and 1 with no value). Over amorphous materials of all sorts, they were 1% high and 2% for 50 bond lengths, and 1% high and 13% for 53 coordination numbers. No formation energy or thermal conductivity was compared.", "properties": {"density": {"bar": "met", "least_change_taken_as_resolved": "12%"}, "Young's modulus": {"bar": "missed, with an error in a change of 21% (23% among films), against a bar of 11% and 64% for predicting no change", "least_change_taken_as_resolved": "26%"}, "refractive index": {"bar": "missed, with an error in a change of 4.1% among films, against a bar of 3.5% and 19% for predicting no change", "least_change_taken_as_resolved": "7%"}, "dielectric constant κ": {"bar": "missed, with an error in a change of 37% (45% among films), against a bar of 15% and 90% for predicting no change", "least_change_taken_as_resolved": "57%"}, "Tauc gap": {"bar": "missed, with an error in a change of 23%, against a bar of 9% and 39% for predicting no change", "least_change_taken_as_resolved": "26%"}, "mean bond length": {"bar": "missed, with an error in a change of 2.7% among films, against a bar of 2% and 22% for predicting no change", "least_change_taken_as_resolved": "4%"}, "mean coordination number": {"bar": "missed, with an error in a change of 13% (15% among films), against a bar of 10% and 69% for predicting no change", "least_change_taken_as_resolved": "17%"}}}, "atoms_in_the_cell": {"O": 68, "Ta": 19, "Y": 11, "Zr": 2}, "density_g_per_cm3": 7.353, "youngs_modulus_gpa": 106.453, "mean_coordination": 6.375, "mean_bond_length_angstrom": 2.12, "formation_energy_ev_per_atom": -3.367, "static_dielectric_constant": 24.912, "refractive_index": 2.118, "tauc_gap_ev": 4.742, "bulk_modulus_gpa": 91.363, "shear_modulus_gpa": 40.761, "electronic_dielectric_constant": 4.321, "hse06_gap_between_levels_at_gamma_ev": 4.612, "failures": [], "structure_from_the_learned_potential": {"cubic_cell_side_angstrom": 10.917, "positions_angstrom": {"O": [[9.881, 3.766, 10.032], [9.443, 4.286, 5.743], [4.455, 10.07, 6.58], [0.772, 0.258, 3.065], [10.041, 10.833, 7.815], [9.082, 8.221, 7.237], [6.621, 3.008, 6.228], [10.221, 1.551, 5.719], [9.061, 10.828, 2.53], [2.826, 8.458, 9.033], [2.752, 3.582, 5.988], [5.589, 2.452, 1.921], [5.068, 6.455, 5.442], [1.394, 5.733, 3.88], [9.181, 5.098, 2.069], [3.016, 0.695, 4.706], [1.919, 10.559, 10.233], [7.063, 5.314, 4.718], [6.376, 4.936, 1.914], [3.011, 4.159, 2.063], [8.628, 8.503, 1.798], [10.13, 0.756, 10.884], [1.373, 2.248, 10.687], [7.047, 8.468, 5.385], [10.604, 2.306, 1.986], [5.436, 7.841, 7.874], [7.13, 5.06, 10.381], [5.284, 10.532, 9.466], [7.415, 7.442, 9.449], [0.745, 3.666, 7.853], [7.345, 10.648, 0.379], [9.522, 5.786, 8.136], [4.298, 1.851, 7.745], [8.043, 2.845, 0.963], [0.773, 4.724, 0.956], [2.648, 4.016, 9.554], [7.0, 5.373, 7.449], [6.55, 10.107, 3.112], [0.801, 7.349, 2.162], [6.763, 2.787, 9.483], [4.538, 4.639, 7.719], [8.618, 2.23, 3.888], [3.947, 6.565, 2.583], [2.778, 1.633, 1.76], [9.418, 7.404, 4.086], [6.595, 7.398, 2.975], [1.958, 5.974, 7.838], [4.631, 4.645, 0.019], [5.758, 8.172, 0.179], [0.398, 7.892, 9.1], [9.707, 6.503, 10.662], [3.176, 7.846, 6.284], [2.262, 6.672, 0.108], [7.68, 0.747, 6.197], [4.263, 8.979, 4.312], [0.395, 6.978, 6.001], [1.758, 9.818, 6.903], [1.402, 8.965, 4.33], [9.188, 9.889, 4.883], [7.308, 10.072, 8.116], [8.91, 9.25, 9.976], [4.825, 4.151, 4.364], [1.897, 1.475, 8.059], [0.924, 2.901, 4.182], [0.218, 9.418, 0.752], [4.487, 2.175, 10.609], [2.953, 9.113, 1.187], [8.796, 2.55, 7.824]], "Ta": [[1.821, 8.653, 10.736], [3.052, 3.096, 0.357], [0.41, 7.434, 4.029], [6.699, 9.414, 9.934], [2.078, 5.889, 1.889], [5.632, 5.706, 3.404], [9.791, 3.726, 1.075], [8.761, 10.112, 6.796], [8.031, 9.05, 3.597], [8.57, 2.564, 5.817], [9.336, 7.496, 9.119], [2.85, 9.9, 5.283], [10.62, 1.545, 3.809], [1.732, 7.76, 7.444], [6.069, 3.423, 0.339], [5.23, 8.29, 6.116], [2.848, 3.109, 7.819], [9.336, 10.134, 0.726], [5.608, 4.649, 6.175]], "Y": [[6.334, 1.244, 7.966], [3.265, 10.735, 8.462], [4.827, 8.704, 2.211], [5.4, 6.172, 9.315], [7.255, 1.242, 2.397], [7.852, 6.547, 1.071], [3.14, 2.684, 3.82], [0.792, 4.602, 5.879], [8.572, 6.391, 5.985], [10.795, 1.765, 8.821], [0.736, 5.262, 9.578]], "Zr": [[8.2, 4.222, 8.816], [1.193, 0.645, 1.019]]}}, "structure_relaxed_by_dft": {"cubic_cell_side_angstrom": 10.869, "positions_angstrom": {"O": [[9.83, 3.745, 9.987], [9.409, 4.268, 5.713], [4.457, 10.053, 6.561], [0.784, 0.209, 3.056], [10.008, 10.76, 7.821], [9.072, 8.183, 7.197], [6.577, 2.985, 6.182], [10.15, 1.499, 5.722], [9.024, 10.79, 2.535], [2.813, 8.428, 8.993], [2.782, 3.621, 5.955], [5.53, 2.436, 1.927], [5.051, 6.433, 5.443], [1.381, 5.72, 3.835], [9.161, 5.048, 2.096], [3.045, 0.701, 4.683], [1.901, 10.53, 10.187], [7.032, 5.281, 4.703], [6.36, 4.906, 1.9], [2.985, 4.136, 2.071], [8.586, 8.474, 1.772], [10.06, 0.775, 10.823], [1.349, 2.259, 10.655], [7.043, 8.457, 5.378], [10.582, 2.265, 1.996], [5.413, 7.841, 7.887], [7.069, 5.044, 10.333], [5.251, 10.484, 9.417], [7.378, 7.39, 9.38], [0.751, 3.663, 7.81], [7.281, 10.579, 0.38], [9.505, 5.752, 8.091], [4.28, 1.868, 7.711], [8.003, 2.839, 0.972], [0.772, 4.7, 0.956], [2.634, 4.022, 9.526], [6.977, 5.344, 7.4], [6.516, 10.071, 3.1], [0.803, 7.344, 2.117], [6.743, 2.76, 9.449], [4.531, 4.628, 7.743], [8.586, 2.228, 3.867], [3.936, 6.541, 2.563], [2.784, 1.615, 1.749], [9.34, 7.351, 4.031], [6.588, 7.372, 2.969], [1.965, 5.943, 7.77], [4.59, 4.622, 0.058], [5.705, 8.08, 0.155], [0.405, 7.844, 9.061], [9.668, 6.442, 10.612], [3.18, 7.835, 6.266], [2.267, 6.65, 0.09], [7.632, 0.723, 6.137], [4.281, 8.928, 4.298], [0.383, 6.97, 5.952], [1.737, 9.775, 6.855], [1.423, 8.914, 4.286], [9.224, 9.823, 4.845], [7.278, 10.007, 8.06], [8.845, 9.202, 9.925], [4.804, 4.138, 4.334], [1.888, 1.487, 8.025], [0.912, 2.862, 4.204], [0.191, 9.381, 0.723], [4.472, 2.158, 10.539], [2.93, 9.101, 1.208], [8.736, 2.535, 7.788]], "Ta": [[1.798, 8.623, 10.699], [3.041, 3.082, 0.369], [0.386, 7.414, 3.983], [6.656, 9.34, 9.857], [2.085, 5.874, 1.884], [5.615, 5.68, 3.391], [9.781, 3.695, 1.076], [8.746, 10.074, 6.746], [8.008, 9.005, 3.577], [8.518, 2.56, 5.788], [9.287, 7.464, 9.07], [2.849, 9.853, 5.244], [10.567, 1.485, 3.814], [1.705, 7.743, 7.414], [6.043, 3.392, 0.337], [5.217, 8.279, 6.115], [2.839, 3.134, 7.793], [9.263, 10.112, 0.71], [5.561, 4.632, 6.159]], "Y": [[6.299, 1.221, 7.915], [3.242, 10.706, 8.426], [4.825, 8.686, 2.188], [5.322, 6.176, 9.339], [7.201, 1.238, 2.412], [7.843, 6.497, 1.09], [3.132, 2.679, 3.802], [0.793, 4.601, 5.844], [8.545, 6.359, 5.952], [10.744, 1.761, 8.78], [0.724, 5.252, 9.531]], "Zr": [[8.156, 4.215, 8.782], [1.184, 0.645, 1.028]]}}, "run_times": ["melt and quench on the learned potential PET-MAD-S 1.6 (with VASP's single points, to correct its pressure), 6 runs (100 to 103 atoms): 3,858 to 5,654 s each on 4 vCPUs (AMD EPYC, Intel Xeon).", "r²SCAN+rVV10 relaxation in VASP, 6 runs (100 to 103 atoms): 362 to 1,692 s each on 16 vCPUs (AMD EPYC, Intel Xeon).", "r²SCAN response to a field in VASP, 4 runs (100 to 103 atoms): 1,050 to 1,926 s each on 16 vCPUs (AMD EPYC, Intel Xeon).", "r²SCAN+rVV10 force constants in VASP, 4 runs (100 to 103 atoms): 564 to 855 s each on 16 vCPUs (AMD EPYC, Intel Xeon).", "r²SCAN+rVV10 elastic constants in VASP, 5 runs (100 to 103 atoms): 796 to 1,437 s each on 16 vCPUs (AMD EPYC, Intel Xeon).", "HSE06 levels in VASP, 4 runs (100 to 103 atoms): 314 to 506 s each on 16 vCPUs (AMD EPYC, Intel Xeon).", "r²SCAN optical spectrum in VASP, 4 runs (100 to 103 atoms): 748 to 1,110 s each on 16 vCPUs (AMD EPYC, Intel Xeon).", "r²SCAN+rVV10 elastic constants in VASP, with no result: 1,263 s on 16 vCPUs (AMD EPYC)."]}